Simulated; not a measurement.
{"formula": "Ti4CoSb2", "space_group": "I4/mcm", "property": "relaxed structure and formation energy", "method": {"name": "r²SCAN", "program": "dft", "known_error": "On compounds other than oxides and halides in our tests, it missed measured formation enthalpies by 0.06 eV per atom and volumes by 1.6% on average. Its competing phases and elements may have used any of our builds. Put on one zero, their energies agreed within 0.13 meV per atom in nine of ten, but about one magnetic run in fifty ended in another state."}, "notes": ["A learned potential took the relaxation's first steps, and DFT finished it. No distortion of lower symmetry was looked for, except any that an order of spins or orbitals brings, so the crystal may be unstable against one.", "The values with spin–orbit coupling rest on a further run, with no atom moved and the spins started along c. All the others leave it out.", "The hull is built from a list of measured and predicted phases of these elements, in the same method. Most of those were relaxed by a learned potential and then loosely by DFT, which in a few left the potential's cell as it was.", "In our tests the cohesive energies of 22 transition metals missed by 0.4 eV per atom on average, and a compound carries its elements' errors in proportion.", "The states at the Fermi level are averaged over about 0.1 eV.", "The formation energy is relative to ω-Ti (lower in r²SCAN than its usual form), ferromagnetic fcc Co (lower in r²SCAN than its usual form) and rhombohedral Sb.", "Our list of phases has no other structure of this formula, so none was compared.", "r²SCAN puts the magnetic metals Cr, Fe and Co too low in energy beside many of their compounds, so one that has been made can seem unstable, most of all where that element is among its competing phases. In our tests, the formation energies of CoSb, Co₂P, Zr₂Co, HfCo₂, FeGe, FeSi and Cr₃Si lay about 0.1 to 0.2 eV per atom above measured ones, but those of Pt's alloys with Cr or Fe (CrPt₃, FePt, FePt₃ and Fe₃Pt) lay about as far below."], "caution": "Some of these results are doubtful; see the notes after them.", "structure": {"cell": {"a": 10.335, "c": 4.833}, "sites": [["Ti", "16k", 0.08, 0.199, 0], ["Co", "4a", 0, 0, 0.25], ["Sb", "8h", 0.145, 0.645, 0]], "relaxed_in": "r²SCAN", "before_relaxation": {"source": "a calculated one, made by putting other elements into a structure from the Materials Project or the Crystallography Open Database and relaxing it with the learned potential PET-OMat", "space_group": "I4/mcm", "cell": {"a": 10.342, "c": 4.829}, "sites": [["Ti", "16k", 0.0818, 0.1981, 0], ["Co", "4a", 0, 0, 0.25], ["Sb", "8h", 0.1416, 0.6416, 0]]}}, "values": {"formation_energy_eV_per_atom": -0.504, "energy_above_hull_meV_per_atom": 49, "cohesive_energy_eV_per_atom": 4.58, "band_gap_eV": 0.0, "states_at_fermi_level_per_eV_per_atom": 0.45, "unenhanced_sommerfeld_coefficient_mJ_per_K2_per_mol_of_atoms": 1.07, "density_g_per_cm3": 6.36, "volume_Å3_per_atom": 18.44, "magnetic_order": "antiferromagnetic", "kind_of_order_is_decided_in_this_method": false, "net_moment_μB_per_formula_unit": 0.0, "formation_energy_with_spin_orbit_eV_per_atom": -0.504, "band_gap_with_spin_orbit_eV": 0.0, "states_at_fermi_level_with_spin_orbit_per_eV_per_atom": 0.46, "dimensions_of_bonding": 3, "is_polar": false, "nearest_neighbours_Å": {"Co–Co": 2.42, "Ti–Co": 2.52, "Ti–Sb": 2.83}, "neighbours": {"Ti": "2 Co at 2.52 Å (57° apart), 4 Sb (1 at 2.83, 1 at 2.90 and 2 at 2.98 Å) and 7 Ti at 2.93 to 3.23 Å", "Co": "2 Co at 2.42 Å and 8 Ti at 2.52 Å", "Sb": "8 Ti (2 at 2.83, 2 at 2.90 and 4 at 2.98 Å)"}, "shortest_distances_of_other_pairs_Å": {"Sb–Sb": 3.85}, "lowest_mixture_of_other_formulas": [{"formula": "Ti2Sb", "space_group": "Cmce", "share_of_atoms": 0.643, "formation_energy_eV_per_atom": -0.551, "structure_is_from": "our own calculations"}, {"formula": "TiCoSb", "space_group": "F-43m", "share_of_atoms": 0.214, "formation_energy_eV_per_atom": -0.658, "structure_is_from": "the Materials Project"}, {"formula": "TiCo", "space_group": "Pm-3m", "share_of_atoms": 0.143, "formation_energy_eV_per_atom": -0.408, "structure_is_from": "the Materials Project"}], "energy_above_that_mixture_meV_per_atom": 49}, "notes_on_the_results": {"notes": ["The relaxed crystal is itself among the listed phases, one built by analogy with a form of Ti₄CoBi₂.", "The magnetic order is undecided, since the lowest states are too close to rank with confidence. Only some starts reach its moments, and DFT often gives such a metal moments that the real one lacks, so this one's may not be real."]}, "run_times": {"relaxation_and_ground_state": ["The learned potential PET-OMat, first guess at the structure, which DFT may not use (14 atoms): 8 s on 4 vCPUs (Intel Xeon).", "r²SCAN single point, 23 runs: from 12 s (14 atoms, 45 k-points, spin-polarised) to 1.9 min (14 atoms, 160 k-points, spin-polarised, light settings) on 4 vCPUs, summing to 22 min.", "r²SCAN single point, 4 runs (spin-polarised, light settings): from 3 s (14 atoms, 160 k-points) to 5 s (28 atoms, 96 k-points) on one H100 GPU, summing to 15 s.", "r²SCAN single point, 7 runs (spin-polarised): from 10 s (14 atoms, 160 k-points, light settings) to 49 s (28 atoms, 180 k-points) on 16 vCPUs, summing to 3.2 min.", "r²SCAN relaxation, 2 runs (14 atoms, 160 k-points): 21 s (5 steps) and 26 s (4 steps) on 4 vCPUs (Intel Xeon 6975P-C).", "r²SCAN relaxation (28 atoms, 72 k-points, spin-polarised, 5 steps): 5 s on one H100 GPU.", "r²SCAN single point, 8 runs (14 atoms, 160 k-points, spin-polarised, light settings): 6.8 to 16 min each on 4 vCPUs, summing to 74 min.", "r²SCAN single point, 2 runs (14 atoms, 160 k-points, spin-polarised, light settings): 76 s to 3.8 min each on 16 vCPUs (AMD EPYC).", "r²SCAN single point with band energies (28 atoms, 180 k-points, bands at 72 k-points, spin-polarised): 5 s on one H100 GPU.", "r²SCAN single point with density of states (28 atoms, 32 k-points, 256-point k-mesh for the density of states, spin-polarised): 57 s on 16 vCPUs (Intel Xeon).", "r²SCAN+SOC single point with density of states (28 atoms, 32 k-points, 256-point k-mesh for the density of states): 37 s on one H100 GPU.", "Together these used 8.9 vCPU-hours and 62 s of an H100."]}}